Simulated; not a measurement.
{"formula": "La4Pt2Au3", "space_group": "P-3m1", "property": "plasma frequency and Fermi velocity", "method": {"name": "r²SCAN", "program": "The DFT code and BoltzTraP2 26.3.1", "known_error": "In our tests on 28 metals, its plasma frequencies missed the measured ones by 13% in the median and were mostly too high, most of all in the magnets Fe and FeSn, at 1.7 and 2.6 times the measured."}, "notes": ["BoltzTraP2 interpolated the bands from 2120 irreducible k-points. The sums over the Fermi surface are at 300 K, without spin–orbit coupling. The plasma frequency is Drude's, unscreened. All electrons are taken to have one mean free path λ, which isn't calculated. Correlations that make electrons heavier are left out."], "values": {"plasma_frequency_eV": 3.52, "rms_fermi_velocity_1e5_m_per_s": 4.29, "resistivity_times_mean_free_path_1e-16_ohm_m2": 18.4, "lowest_plasma_frequency_eV": 2.7, "highest_plasma_frequency_eV": 3.86, "resistivity_times_mean_free_path_along_best_axis_1e-16_ohm_m2": 15.4, "resistivity_times_mean_free_path_along_worst_axis_1e-16_ohm_m2": 30.5}, "structure": {"cell": {"a": 4.951, "c": 10.48}, "sites": [["La", "2c", 0, 0, 0.3391], ["La", "2d", "1/3", "2/3", 0.117], ["Pt", "2d", "1/3", "2/3", 0.8056], ["Au", "1a", 0, 0, 0], ["Au", "2d", "1/3", "2/3", 0.5065]], "relaxed_in": "r²SCAN", "starting_structure": "a calculated one from the Alexandria database"}, "ground_state": {"method": "r²SCAN", "program": "dft", "energy_above_hull_meV_per_atom": 106, "magnetic_order": "none"}, "notes_on_the_results": {"notes": ["The plasma frequency is 3.86 eV in the ab plane and 2.70 along c, with a root mean square of 3.52. On their own k-mesh, these sums have 0.64 states per eV and atom at the Fermi level.", "The resistivity times λ is 15.4 × 10⁻¹⁶ Ω m² in the ab plane and 30.5 along c, with a harmonic mean of 18.4."]}, "run_times": {"this_property": ["r²SCAN single point with band energies (9 atoms, 243 k-points, bands at 54 k-points): 39 s on 4 vCPUs (Intel Xeon).", "r²SCAN single point with band energies, 9 runs (9 atoms, 243 k-points): from 10 s (bands at 119 k-points) to 50 s (bands at 1,060 k-points) on 16 vCPUs, summing to 4.5 min.", "BoltzTraP2, band interpolation and Boltzmann transport, 5 runs (9 atoms, 5 bands): from 2 s (54 irreducible k-points) to 28 s (2,120 irreducible k-points) on 4 vCPUs (AMD EPYC), summing to 42 s.", "Together these used 77 vCPU-minutes."]}}